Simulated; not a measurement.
{"formula": "MgGeTe2", "space_group": "R-3m", "property": "band gap under pressure", "method": {"name": "r²SCAN+rVV10, from cells of slightly less and more volume with the shape and atoms relaxed, at 0 K", "program": "dft", "known_error": "In our tests of r²SCAN on nine mostly stiff crystals without moments, the gap's dE/d ln V was on average 1.0 eV from the measured one and its dE/dP 7 meV per GPa, though a soft crystal's error per GPa can be many times that."}, "notes": ["The slopes leave out spin–orbit coupling, which can change them."], "caution": "Some of these results are doubtful; see the notes after them.", "structure": {"cell": {"a": 4.226, "c": 20.531}, "sites": [["Mg", "3a", 0, 0, 0], ["Ge", "3b", 0, 0, 0.5], ["Te", "6c", 0, 0, 0.2508]], "relaxed_in": "r²SCAN+rVV10", "starting_structure": "a calculated one from the Alexandria database"}, "values": {"gap_slope_with_pressure_meV_per_GPa": -47.6, "gap_slope_with_log_volume_eV": 2.52, "least_direct_gap_slope_with_log_volume_eV": -0.13, "hydrostatic_bulk_modulus_GPa": 53.0}, "ground_state": {"method": "r²SCAN+rVV10", "program": "dft", "energy_above_hull_meV_per_atom": 80, "band_gap_eV": 0.43, "band_gap_with_spin_orbit_eV": 0.36, "magnetic_order": "none"}, "notes_on_the_results": {"notes": ["With 2% less and more volume (steps of 0.02 in ln V), and the shape and atoms relaxed, the pressure changes by +1.10 and −1.02 GPa, which is a bulk modulus of 53.0 GPa. Each 1% of volume changes a by 0.33% and c by 0.34%.", "The r²SCAN+rVV10 gap changes by −52 meV when squeezed and by +49 meV when stretched, so dE/d ln V is 2.52 eV and dE/dP is −47.6 meV per GPa.", "The least direct gap changes by +2 meV when squeezed and by −3 meV when stretched, so its dE/d ln V is −0.13 eV and its dE/dP is 2.4 meV per GPa.", "A slope of under 1 eV in the volume is within the method's error, so even its sign is unsure.", "The remaining notes are on the crystal's structure and ground state.", "In r²SCAN+rVV10, a gap as narrow as this crystal's is often half the real one, or less."]}, "run_times": {"this_property": ["r²SCAN+rVV10 relaxation in a fixed cell, 5 runs (4 atoms, 392 k-points): from 6 s (1 step) to 10 s (2 steps) on 4 vCPUs (AMD EPYC), summing to 40 s.", "r²SCAN+rVV10 single point with band energies, 3 runs (4 atoms, bands at 40 k-points): from 6 s (256 k-points) to 6 s (242 k-points) on 4 vCPUs (AMD EPYC), summing to 18 s.", "Together these used 3.9 vCPU-minutes."]}}